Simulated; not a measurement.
{"property": "XPS core-level shifts at a defect", "host": "zinc-blende ZnS", "formula": "ZnS", "space_group": "F-43m", "defect": "Ag on a site of Zn", "symbol": "Ag_Zn(-1)", "charge": -1, "series": ["Core-level shifts of the host's atoms around a guest on a site of Zn in zinc-blende ZnS"], "method": "Every value is calculated by DFT, and not measured, in the plane-wave PAW program VASP 6.6.1. The cell has 216 sites, on a lattice from r²SCAN in our DFT code, with one mean-value k-point, a cutoff of 320 eV, a finer grid for the density than usual and the PAW files Ag, S_GW and Zn. The start is the lowest state of this charge in an earlier search of many sites, shapes and spins, in r²SCAN and HSE06. Its relaxation is in the meta-GGA r²SCAN, as a closed shell. That state's bonds, charges and core levels are used to choose at most three atoms, within 5.5 Å of the defect. On that structure, r²SCAN, the screened hybrid HSE06 and the GGA PBEsol give each one's binding energy as the difference of two total energies (ΔSCF), without and with a whole core hole. Its electron leaves the cell, the valence electrons relax, and the atoms and the other core electrons are held. The hole has no spin, and there is no spin–orbit coupling. Such an energy holds a constant of the PAW file, so only its shift is given, from a reference in the same supercell. Our own code aligns each cell with the perfect one by its far atoms' core levels, and takes out the potential of a charged defect's images, as Kumagai and Oba's point charges (Phys. Rev. B 89, 195205) in the crystal's calculated static permittivity. Bader charges are from critic2, with the smooth valence density summed in the whole density's basins, so they can differ from all-electron ones. The warm-ups start from neutral atoms' density, which in a charged cell draws a harmless warning from VASP's mixer (BRMIX).", "definitions": "A positive shift is to a higher binding energy. It's that between two peaks of one sample, with one Fermi level, in the limit of few defects. A defect that moves the Fermi level also moves all the peaks together, which isn't counted. A charged defect's own potential is counted, with no screening by free carriers or by a nearby defect of the other sign. The initial-state part is from the Kohn–Sham core level in the ground state, and the screening part is the rest, which is negative where the electrons screen the hole better than at the reference. The final state is the one that an SCF with a closed shell reached, and there are no satellites, widths or intensities. Few atoms lie beside a dilute defect, so a shift doesn't show that its peak could be seen. A small v is a vacancy.", "lab_check": "This method missed its lab check, whose mark was a mean miss of 25%. On 36 shifts of a host's atom with one or two known bonds changed, r²SCAN's mean miss was 0.63 eV, or 56% of the measured shifts' mean size (59% in HSE06 and 52% in PBEsol). Of the 34 that were measured at 0.3 eV or more, it gave 33 the right sign and 1 almost no shift, but it gave the smaller shift of Si–H in silicon the wrong sign. All are lines of O, C, Si, Ge or As, so no metal's line was checked, and none was measured at a lone defect in a bulk crystal. They are of the same bond at a surface, at an interface or in a film, where its strain, screening and charge differ. Our shift was too large in 13 of the 14 where our defect was charged (mostly O–H), and too small in 15 of the 22 where it was neutral. On 6 shifts between two forms of a guest, mostly in heavily doped or implanted samples, r²SCAN's mean miss was 2.55 eV (89%), with every sign right. Most of that miss is from two shifts in SiO₂ between forms of opposite charge, which it made about 2.5 times too large.", "known_error": "In our tests in r²SCAN, a cell about twice as large moved 35 shifts at 16 charged defects by a mean 0.02 eV (1.5% of their mean size) and at most 0.08, and 12 shifts at 6 neutral ones by a mean 0.04 eV (6%) and at most 0.15, at a deep defect in silicon. A cutoff of 600 eV with harder PAW files for the light elements moved 20 shifts by a mean 0.01 eV (0.7%). Like atoms' core levels in the perfect cells differ by up to 0.04 eV, and mostly by under 0.01, so a shift of under 0.1 eV means little. Searching 61 defects again, with three times the random moves, found a lower state at 7 of their 183 stable charges (4%).", "notes": ["Ag's own line isn't given, as this defect is the reference for Ag's other forms in this crystal.", "In our tests on a few gas molecules, the frozen core of this PAW file for S made S 2p shifts about 6% larger than all-electron ΔSCF's in PySCF."], "lines": [{"line": "S 2p", "atom": "S5", "which": "the S whose bonds the defect changes most, or one of several such, which is on or near a site of its own, 2.5 Å from the nearest part of the defect", "neighbours_in_r²SCAN": "3 Zn at 2.28 Å and 1 Ag at 2.49 Å", "Bader_charge_in_r²SCAN_e": -0.91, "against": "the line of S in the perfect crystal", "shift_eV": {"r²SCAN": -0.83, "HSE06": -0.85, "PBEsol": -0.77}, "agreement_between_methods": "The three methods agree on the sign. They span 0.08 eV, or 10% of their mean size.", "parts_in_r²SCAN_eV": {"initial_state": -0.83, "screening": 0.0}, "alignment_and_images_included_in_r²SCAN_eV": -0.26, "reference_sites_in_r²SCAN": [{"neighbours": "4 Zn at 2.33 Å", "Bader_charge_e": -0.94}]}, {"line": "Zn 2p", "atom": "Zn17", "which": "of the Zn at and around the defect, the one with the largest initial-state shift, which is on or near a site of its own, 3.8 Å from the nearest part of the defect", "neighbours_in_r²SCAN": "4 S at 2.28 to 2.35 Å", "Bader_charge_in_r²SCAN_e": 0.94, "against": "the line of Zn in the perfect crystal", "shift_eV": {"r²SCAN": -0.48, "HSE06": -0.48, "PBEsol": -0.45}, "agreement_between_methods": "The three methods agree on the sign. They span 0.03 eV, or 6% of their mean size.", "parts_in_r²SCAN_eV": {"initial_state": -0.46, "screening": -0.02}, "alignment_and_images_included_in_r²SCAN_eV": -0.25, "reference_sites_in_r²SCAN": [{"neighbours": "4 S at 2.33 Å", "Bader_charge_e": 0.94}]}], "structure_in_r²SCAN": {"shape": "One Ag lies on a 4-fold site of Zn, with 4 S at 2.49 Å.", "largest_force_eV_per_Å": 0.03, "nearest_and_most_shifted_atoms": {"columns": "atom, x, y and z (Å from the defect's middle), Bader charge (e), and initial-state shift (eV; S 2p and Zn 2p) from its own site in the perfect crystal, or for one of the defect's own atoms from its reference", "rows": ["Ag1 0.000 0.000 0.000 +0.37 –", "S2 -1.440 -1.432 1.433 -0.91 -0.82", "S3 1.437 -1.430 -1.443 -0.91 -0.83", "S4 1.437 1.444 1.431 -0.91 -0.83", "S5 -1.434 1.442 -1.441 -0.91 -0.83", "Zn6 -0.022 -2.696 2.697 +0.94 -0.46", "Zn7 2.701 -2.695 -0.026 +0.94 -0.46", "Zn8 2.702 0.028 2.696 +0.94 -0.46", "Zn9 -2.703 -2.696 0.015 +0.94 -0.46", "Zn10 -2.704 -0.014 2.696 +0.94 -0.46", "Zn11 0.021 -2.696 -2.707 +0.94 -0.46", "Zn12 0.020 2.708 2.697 +0.94 -0.46", "Zn13 -2.701 0.028 -2.706 +0.94 -0.46", "Zn14 2.702 -0.014 -2.707 +0.94 -0.46", "Zn15 2.701 2.709 0.016 +0.94 -0.46", "Zn16 -2.702 2.708 -0.029 +0.94 -0.46", "Zn17 -0.021 2.708 -2.708 +0.94 -0.46"]}, "primitive_cell_Å": ["2.6951 -2.6951 0.0000", "-2.6951 0.0000 -2.6951", "2.6951 2.6951 0.0000"], "supercell_matrix": [[-3, 0, 3], [-3, 0, -3], [-3, -6, -3]], "nearest_image_Å": 16.2}, "run_times": ["r²SCAN relaxation in VASP, with core levels and a triplet's single point (216 atoms): 1,260 s on 16 vCPUs (Intel Xeon).", "r²SCAN relaxation of the perfect cell in VASP, with core levels (216 atoms): 794 s on 16 vCPUs (Intel Xeon).", "r²SCAN single point in VASP, and its Bader charges in critic2, 2 runs (216 atoms): 1,132 to 1,267 s each on 16 vCPUs (AMD EPYC, Intel Xeon).", "r²SCAN single points without a core hole and with each, in VASP, from a semilocal warm-up, 3 runs (216 atoms): 1,336 to 2,559 s each on 16 vCPUs (AMD EPYC).", "HSE06 single point without a core hole, in VASP, from a semilocal warm-up, 2 runs (216 atoms): 3,442 to 4,058 s each on 16 vCPUs (AMD EPYC).", "HSE06 single point with a core hole, in VASP, from a semilocal warm-up, 4 runs (216 atoms): 3,556 to 4,248 s each on 16 vCPUs (AMD EPYC, Intel Xeon).", "PBEsol single points without a core hole and with each, in VASP, from a semilocal warm-up, 3 runs (216 atoms): 875 to 1,288 s each on 16 vCPUs (AMD EPYC, Intel Xeon).", "PBEsol single point without a core hole, in VASP, from a semilocal warm-up (216 atoms): 475 s on 16 vCPUs (AMD EPYC)."]}